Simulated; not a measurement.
{"material": "amorphous HfO₂", "defect": "interstitial O", "method": "These results are calculated by density functional theory, in the hybrid HSE06 unless a key names another functional. The film is modelled by 6 periodic cells, with no surface, which were chosen from 12 for a low energy and a wide gap. First the learned potential PET-MAD-S 1.6 quenched them from the melt at about 70 K/ps, with springs to keep hot anions from pairing. r²SCAN then aged each by keeping whichever of over 100 local disturbances lowered it, and r²SCAN+rVV10 relaxed it to zero stress. Plain r²SCAN then relaxed its atoms once more. Each site is a random hollow of a cell. The film only relaxes about the defect, and isn't melted or annealed with it. The search can move the defect by a bond or more, and to another place at each charge. Our plane-wave PAW DFT code relaxed each charge at fixed volume and spin, first in r²SCAN (500 eV) from distorted starts and from the neighbouring charges' structures, and then in HSE06 (450 eV) from the best of those, at Γ. Spin–orbit coupling and zero-point motion are left out. Charged cells have Kumagai and Oba's correction, and vertical levels that of Gake et al., both in our own code, with the film's dielectric constants from perturbation theory in r²SCAN, at Γ in one to three of its cells.", "known_error": "In our tests, mostly on vacancies, H and main-group guests in oxides and nitrides, a site's thermodynamic level in HSE06 moved by 0.05 eV in VASP at the same structures (root mean square), by 0.2 in a cell four times as large, and by 0.2 with 60% more starts, which moved a mean of six sites by 0.1. Most hardly moved, and a few by 1 eV or more. Those starts moved HSE06's vertical levels by 0.4 eV, and formation energies in both HSE06 and r²SCAN by 0.2, apart from two sites in Si₃N₄. Where we compared them, HSE06's gaps of such cells lay from about 1.5 eV under measured ones (SiO₂ and AlN) to about 1 over (Nb₂O₅), so whether a level near an edge is in a real film's gap isn't settled.", "check_against_measurements": "In HSE06, eleven vertical levels in amorphous oxides were 0.9 eV from measured absorption, photoemission and detrapping energies (root mean square), which misses our bar of 0.6, though an absorption also has the attraction that these leave out. The error in a change was 1.2 eV, against 2.1 for predicting none. HSE06's thermodynamic levels in two silicate glasses failed against redox potentials in melts: under 80% of pairs were in order, and changes were worse than predicting none. A melt compensates each charge and these cells don't, and the errors follow the defect's charge, by about 1 eV for each unit.", "definitions": "A level is the Fermi level at which two relaxed charges are equal in energy, whatever barrier lies between them. A vertical level keeps the atoms of its first charge, and has no attraction between electron and hole. Each method's edges are its own highest filled and lowest empty levels of the same cell with nothing added. They can be tail states, and they and the film's own traps can lie on the miscoordinated atoms that a fast quench leaves. U is the level at which a charge gains an electron less that at which it loses one. It is given only at sites where every carrier is on or beside the defect, so its mean needn't be the difference of the mean levels. A carrier counts as spread if under about half of it lies in a sphere of 15 atoms' volume. So small a cell can't hold a shallow, hydrogen-like state. A state with no unpaired electron is spin-restricted. Each method has its own state of each charge, which is the lowest that it found, except that one with a spread carrier has to be 0.7 eV lower to count, and one with a carrier trapped elsewhere 0.5 eV. Charges that weren't tried can be lower, as the film itself can trap further carriers. A bond is any contact within 0.45 Å of the covalent radii's sum that no third atom bridges at over 80°. Formation energies have the Fermi level at the method's own valence edge, and exchange atoms with O₂ molecules. They leave out what the glass itself gained, where undoing the defect shows a gain. An atom's spin or share is that in its Voronoi cell.", "charges_tried": ["+1", "0", "−1", "−2"], "site": "6 of 6", "place_angstrom": [2.55, 10.19, 8.24], "the_host_cells_atoms_by_number_of_bonds_in_r2scan": {"Hf": {"5": 1, "6": 12, "7": 19, "8": 4}, "O": {"2": 3, "3": 42, "4": 25, "5": 2}}, "structure_before_relaxing_made_from_the_r2scan_host": {"lattice_angstrom": [[11.318, 0.218, -0.187], [0.216, 10.967, -0.018], [-0.187, -0.018, 10.689]], "positions_angstrom": {"Hf1": [10.1, 7.27, 6.88], "Hf2": [10.08, 7.34, -0.16], "Hf3": [4.22, 4.71, 1.27], "Hf4": [3.18, 8.56, 7.41], "Hf5": [4.3, 5.72, 5.97], "Hf6": [0.74, 1.91, 9.26], "Hf7": [3.31, 7.65, 10.53], "Hf8": [9.92, 6.94, 3.65], "Hf9": [4.31, 1.42, 3.61], "Hf10": [8.03, 4.73, 6.18], "Hf11": [7.99, 10.23, 10.1], "Hf12": [1.18, 5.61, 9.34], "Hf13": [7.8, 1.91, 4.42], "Hf14": [5.63, 3.45, 8.88], "Hf15": [8.94, 9.8, 5.06], "Hf16": [10.22, 3.78, 3.94], "Hf17": [-0.33, 9.79, 8.67], "Hf18": [8.78, 4.35, 9.51], "Hf19": [6.71, 10.39, 2.45], "Hf20": [6.57, 7.14, 8.35], "Hf21": [2.04, 3.28, 3.38], "Hf22": [1.45, 6.5, 2.17], "Hf23": [1.15, 5.49, 5.66], "Hf24": [7.9, 4.55, 2.11], "Hf25": [3.75, 8.6, 3.21], "Hf26": [6.62, 7.55, 4.53], "Hf27": [10.22, 2.08, 1.03], "Hf28": [1.9, 0.21, 1.03], "Hf29": [3.78, 1.9, 6.77], "Hf30": [4.54, -0.04, 9.56], "Hf31": [0.54, 1.5, 5.99], "Hf32": [6.94, 7.34, 1.05], "Hf33": [6.18, 10.42, 6.59], "Hf34": [1.08, 9.06, 5.13], "Hf35": [10.05, 9.96, 1.89], "Hf36": [8.76, 1.84, 7.6], "O37": [9.69, 5.17, 2.56], "O38": [3.11, 9.21, 5.15], "O39": [9.78, 5.43, 5.28], "O40": [1.72, 8.12, 3.36], "O41": [7.88, 0.41, 6.14], "O42": [3.01, 9.28, 1.21], "O43": [3.91, 9.16, 9.28], "O44": [-0.02, 0.03, 1.91], "O45": [1.46, 3.71, 9.03], "O46": [4.67, 6.93, 7.61], "O47": [5.22, 1.12, 5.49], "O48": [6.82, 5.11, 8.75], "O49": [8.09, 9.11, 1.48], "O50": [5.84, 8.35, 2.53], "O51": [0.67, 3.43, 5.29], "O52": [7.43, 2.56, 8.99], "O53": [6.85, 9.63, 4.55], "O54": [2.89, 4.73, 4.82], "O55": [10.83, 1.2, 7.48], "O56": [6.56, 8.44, 6.69], "O57": [8.64, 3.49, 0.59], "O58": [6.64, 10.46, 8.54], "O59": [4.18, 3.32, 2.84], "O60": [8.41, 6.46, 7.53], "O61": [6.31, 1.42, 3.07], "O62": [10.65, 7.96, 8.67], "O63": [4.65, 7.15, 4.48], "O64": [10.56, 7.67, 1.81], "O65": [8.84, 0.55, 0.82], "O66": [4.28, 10.51, 7.26], "O67": [7.81, 4.04, 4.18], "O68": [8.43, 6.07, 0.42], "O69": [6.09, 5.48, 1.71], "O70": [6.28, 10.68, 0.41], "O71": [13.85, 1.58, 2.38], "O72": [8.97, 2.56, 2.78], "O73": [8.68, 7.77, 5.19], "O74": [9.27, 3.87, 7.57], "O75": [4.69, 10.48, 3.01], "O76": [0.48, 5.53, 3.71], "O77": [0.31, 5.68, 7.47], "O78": [3.1, 5.57, 10.33], "O79": [8.67, 10.98, 3.39], "O80": [-0.68, 5.29, -0.74], "O81": [1.95, 1.55, 7.47], "O82": [4.43, 3.86, 7.11], "O83": [10.03, 2.55, 9.59], "O84": [2.17, 4.61, 1.87], "O85": [4.95, 3.51, 10.67], "O86": [4.87, 1.65, 8.45], "O87": [10.4, 9.15, 3.78], "O88": [9.76, 2.22, 5.3], "O89": [2.78, 1.97, 4.98], "O90": [3.51, 6.84, 1.9], "O91": [2.57, 6.8, 6.28], "O92": [0.65, 10.94, 4.84], "O93": [10.21, 9.42, -0.15], "O94": [1.0, 6.91, 0.3], "O95": [5.38, 7.29, 10.3], "O96": [8.98, 0.03, 8.69], "O97": [7.32, 2.83, 6.29], "O98": [11.37, 7.46, 5.24], "O99": [12.01, 2.19, 11.05], "O100": [2.2, 7.41, 8.86], "O101": [10.13, 9.39, 6.61], "O102": [0.15, 2.76, 2.81], "O103": [7.8, 8.15, 9.74], "O104": [3.03, 0.9, 10.38], "O105": [7.86, 6.76, 3.06], "O106": [1.33, 9.34, 7.2], "O107": [0.72, -0.22, 9.83], "O108": [6.39, 5.84, 5.77], "O109": [2.55, 10.19, 8.24]}}, "gap_in_hse06_ev": 5.61, "gap_in_r2scan_ev": 4.49, "levels": [{"charges": "+1/0", "above_valence_edge_in_hse06_ev": 1.08, "below_conduction_edge_in_hse06_ev": 4.53, "above_valence_edge_in_r2scan_ev": 0.36}, {"charges": "0/−1", "above_valence_edge_in_hse06_ev": 1.75, "below_conduction_edge_in_hse06_ev": 3.86, "above_valence_edge_in_r2scan_ev": 0.81}, {"charges": "−1/−2", "above_valence_edge_in_hse06_ev": 1.38, "below_conduction_edge_in_hse06_ev": 4.23, "above_valence_edge_in_r2scan_ev": 0.67}, {"charges": "0/−2", "above_valence_edge_in_hse06_ev": 1.56, "below_conduction_edge_in_hse06_ev": 4.05, "above_valence_edge_in_r2scan_ev": 0.74}], "vertical_levels": [{"from_charge": "+1", "to_charge": "0", "above_valence_edge_in_hse06_ev": 2.63, "below_conduction_edge_in_hse06_ev": 2.98}, {"from_charge": "0", "to_charge": "+1", "above_valence_edge_in_hse06_ev": -0.09, "below_conduction_edge_in_hse06_ev": 5.7, "notes_on_hse06": ["Here it lies within the valence band."]}, {"from_charge": "−1", "to_charge": "−2", "above_valence_edge_in_hse06_ev": 2.75, "below_conduction_edge_in_hse06_ev": 2.86}], "u_by_charge_in_hse06_ev": {"0": 0.67, "−1": -0.37}, "states_in_hse06": [{"charge": "+1", "unpaired_electrons": 1, "carriers": "on or beside the defect", "lowest_of_the_charges_tried_at_fermi_levels": "below 1.08 eV", "formation_energy_in_hse06_ev": 0.19, "formation_energy_in_r2scan_ev": 0.73, "correction_included_in_hse06_ev": 0.18, "bonds_of_the_added_O": "O at 1.30, Hf at 2.10, Hf at 2.30 Å", "O_atoms_that_moved_over_1.2_angstrom_and_may_have_moved_the_defect": 1, "new_bonds_between_anions": ["O107–O109 at 1.30 Å"], "atoms_with_most_spin": [{"atom": "O107", "spin": 0.53, "from_the_added_atom_angstrom": 1.3, "bonds": "O at 1.30, Hf at 2.36 Å"}, {"atom": "O109", "spin": 0.4}], "other_minima": [{"uncorrected_energy_over_this_in_hse06_ev": 0.42, "unpaired_electrons": 1}], "unpaired_electrons_tried_in_either_method": [1, 3], "starts": {"HSE06": 2, "r²SCAN": 25}, "largest_force_ev_per_angstrom": 0.016, "relaxed_positions_of_atoms_that_moved_over_0.15_angstrom": {"Hf17": [-0.45, 9.64, 8.58], "Hf27": [10.1, 2.22, 0.97], "Hf28": [2.07, 0.1, 1.27], "O42": [3.19, 9.19, 1.26], "O44": [0.38, -0.59, 2.17], "O45": [1.47, 3.75, 9.34], "O55": [10.78, 1.39, 7.53], "O65": [9.06, 0.54, 0.83], "O81": [1.9, 1.72, 7.51], "O83": [10.1, 2.8, 9.67], "O92": [0.54, 10.93, 4.98], "O99": [11.77, 1.53, 10.95], "O101": [9.98, 9.29, 6.69], "O106": [1.26, 9.19, 7.11], "O107": [1.02, -1.11, 10.11], "O109": [1.27, 10.72, 9.11]}}, {"charge": "0", "unpaired_electrons": 0, "carriers": "on or beside the defect", "lowest_of_the_charges_tried_at_fermi_levels": "above 1.08 eV and below 1.56 eV", "formation_energy_in_hse06_ev": 1.27, "formation_energy_in_r2scan_ev": 1.08, "bonds_of_the_added_O": "O at 1.45, Hf at 2.14, Hf at 2.26 Å", "O_atoms_that_moved_over_1.2_angstrom_and_may_have_moved_the_defect": 1, "new_bonds_between_anions": ["O100–O109 at 1.44 Å"], "other_minima": [{"uncorrected_energy_over_this_in_hse06_ev": 0.53, "unpaired_electrons": 0}], "unpaired_electrons_tried_in_either_method": [0, 2], "starts": {"HSE06": 2, "r²SCAN": 27}, "largest_force_ev_per_angstrom": 0.045, "relaxed_positions_of_atoms_that_moved_over_0.15_angstrom": {"Hf4": [3.3, 8.61, 7.25], "Hf17": [-0.19, 9.67, 8.69], "O43": [4.09, 9.07, 9.15], "O94": [0.86, 6.73, 0.34], "O100": [2.08, 7.49, 8.78], "O107": [0.64, -0.07, 9.86], "O109": [1.59, 8.59, 9.57]}}, {"charge": "−1", "unpaired_electrons": 1, "carriers": "on or beside the defect", "formation_energy_in_hse06_ev": 3.02, "formation_energy_in_r2scan_ev": 1.89, "correction_included_in_hse06_ev": -0.01, "bonds_of_the_added_O": "Hf at 2.02, Hf at 2.04, Hf at 2.11 Å", "O_atoms_that_moved_over_1.2_angstrom_and_may_have_moved_the_defect": 4, "atoms_with_most_spin": [{"atom": "O56", "spin": 0.86, "from_the_added_atom_angstrom": 4.6, "bonds": "Hf at 2.22, Hf at 2.34, Hf at 2.57, Hf at 2.78 Å"}], "unpaired_electrons_tried_in_either_method": [1], "starts": {"HSE06": 1, "r²SCAN": 24}, "largest_force_ev_per_angstrom": 0.031, "relaxed_positions_of_atoms_that_moved_over_0.15_angstrom": {"Hf14": [5.55, 3.77, 8.73], "Hf26": [6.6, 7.42, 4.3], "Hf33": [6.08, 10.22, 6.63], "O43": [5.33, 8.27, 7.04], "O46": [5.01, 5.78, 7.92], "O47": [5.18, 0.92, 5.51], "O48": [7.0, 5.19, 9.19], "O52": [7.37, 2.69, 8.83], "O53": [6.74, 9.42, 4.71], "O56": [7.81, 8.89, 7.07], "O60": [8.35, 6.33, 7.46], "O66": [4.2, 10.66, 7.38], "O68": [8.55, 6.12, 0.53], "O79": [8.55, 10.87, 3.42], "O82": [4.48, 3.67, 6.79], "O85": [4.85, 3.66, 10.54], "O86": [4.81, 1.84, 8.54], "O91": [2.76, 6.71, 6.44], "O101": [10.35, 9.41, 6.44], "O108": [6.45, 5.83, 5.61], "O109": [3.86, 9.26, 9.33]}}, {"charge": "−2", "unpaired_electrons": 0, "lowest_of_the_charges_tried_at_fermi_levels": "above 1.56 eV", "formation_energy_in_hse06_ev": 4.39, "formation_energy_in_r2scan_ev": 2.56, "correction_included_in_hse06_ev": 0.15, "bonds_of_the_added_O": "Hf at 2.02, Hf at 2.04, Hf at 2.11 Å", "O_atoms_that_moved_over_1.2_angstrom_and_may_have_moved_the_defect": 2, "unpaired_electrons_tried_in_either_method": [0], "starts": {"HSE06": 2, "r²SCAN": 14}, "largest_force_ev_per_angstrom": 0.011, "relaxed_positions_of_atoms_that_moved_over_0.15_angstrom": {"Hf10": [8.12, 4.69, 6.07], "Hf14": [5.54, 3.83, 8.72], "Hf15": [8.79, 9.68, 5.21], "Hf20": [6.65, 7.16, 8.16], "Hf26": [6.63, 7.43, 4.3], "Hf30": [4.47, 0.15, 9.58], "Hf33": [6.11, 10.16, 6.69], "O43": [5.21, 8.3, 7.06], "O46": [5.03, 5.83, 7.91], "O47": [5.18, 0.91, 5.52], "O48": [7.02, 5.23, 9.13], "O52": [7.35, 2.72, 8.82], "O53": [6.72, 9.43, 4.62], "O56": [7.63, 8.79, 7.0], "O58": [6.53, 10.62, 8.61], "O60": [8.45, 6.28, 7.46], "O66": [4.19, 10.7, 7.41], "O73": [8.69, 7.62, 5.09], "O79": [8.55, 10.85, 3.44], "O82": [4.51, 3.69, 6.78], "O85": [4.86, 3.71, 10.53], "O86": [4.75, 1.91, 8.58], "O91": [2.74, 6.72, 6.44], "O101": [10.3, 9.39, 6.47], "O104": [2.86, 0.98, 10.35], "O105": [7.91, 6.73, 2.92], "O109": [3.78, 9.32, 9.37]}}]}